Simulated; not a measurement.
{"formula": "Sr2BiZnO5", "space_group": "Cmc2_1", "property": "plasma frequency and Fermi velocity", "method": {"name": "r²SCAN", "program": "The DFT code and BoltzTraP2 26.3.1", "known_error": "In our tests on 28 metals, its plasma frequencies missed the measured ones by 13% in the median and were mostly too high, most of all in the magnets Fe and FeSn, at 1.7 and 2.6 times the measured."}, "notes": ["BoltzTraP2 interpolated the bands from 372 irreducible k-points. The sums over the Fermi surface are at 300 K, without spin–orbit coupling. The plasma frequency is Drude's, unscreened. All electrons are taken to have one mean free path λ, which isn't calculated. Correlations that make electrons heavier are left out."], "caution": "The crystal's structure or ground state is in some doubt; see the notes after the results.", "structure": {"cell": {"a": 3.466, "b": 14.357, "c": 10.447}, "sites": [["Sr", "4a", 0, 0.107, 0], ["Sr", "4a", 0, 0.122, 0.4001], ["Bi", "4a", 0, 0.2146, 0.6893], ["Zn", "4a", 0, 0.4851, 0.2254], ["O", "4a", 0, 0.057, 0.6553], ["O", "4a", 0, 0.2839, 0.0488], ["O", "4a", 0, 0.2952, 0.3259], ["O", "4a", 0, 0.3696, 0.6905], ["O", "4a", 0, 0.4991, 0.4091]], "relaxed_in": "r²SCAN", "starting_structure": "a calculated one from the Alexandria database"}, "values": {"plasma_frequency_eV": 1.54, "rms_fermi_velocity_1e5_m_per_s": 2.56, "resistivity_times_mean_free_path_1e-16_ohm_m2": 56.4, "lowest_plasma_frequency_eV": 0.64, "highest_plasma_frequency_eV": 2.19, "resistivity_times_mean_free_path_along_best_axis_1e-16_ohm_m2": 29.8, "resistivity_times_mean_free_path_along_worst_axis_1e-16_ohm_m2": 282}, "ground_state": {"method": "r²SCAN", "program": "dft", "energy_above_hull_meV_per_atom": 78, "magnetic_order": "none"}, "notes_on_the_results": {"notes": ["The plasma frequency is 2.19 eV along a, 1.38 along b and 0.64 along c, with a root mean square of 1.54. On their own k-mesh, these sums have 0.20 states per eV and atom at the Fermi level.", "The resistivity times λ is 29.8 × 10⁻¹⁶ Ω m² along a, 62.1 along b and 282 along c, with a harmonic mean of 56.4.", "The remaining notes are on the crystal's structure and ground state.", "By the formula's charges, its Bi has a partly filled s shell, so in the real crystal those ions may split into two valences and open a gap. In our tests BaBiO₃, SrBiO₃ and BiO₂ were metals with one Bi site, but had gaps in lower forms with two."]}, "run_times": {"this_property": ["r²SCAN single point with band energies, 5 runs (18 atoms, 180 k-points): from 20 s (bands at 372 k-points) to 68 s (bands at 320 k-points) on 16 vCPUs, summing to 3.3 min.", "BoltzTraP2, band interpolation and Boltzmann transport, 3 runs (18 atoms, 2 bands): from 3 s (71 irreducible k-points) to 4 s (372 irreducible k-points) on 4 vCPUs (Intel Xeon), summing to 10 s.", "Together these used 53 vCPU-minutes."]}}